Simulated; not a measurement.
{"formula": "K3LiHg2F9", "space_group": "P-3m1", "property": "orbital make-up of the electronic states", "method": {"name": "r²SCAN, with Löwdin's projections of the states", "program": "our DFT code", "known_error": "In our tests on 61 crystals, our DFT code and VASP agreed within 0.05 eV on a centre and 1 point on a share nine times in ten, but another choice of orbitals often changes a share by 10 to 60% of itself, and typically moves a centre by 0.1 eV, or by 0.3 for an early metal's d and 0.7 for a metal's p."}, "notes": ["Our DFT code projects the states on free atoms' orbitals, made orthogonal by Löwdin's method, and our own script averages over energy, so counts and shares are approximate.", "A shell's centre is the mean energy of the middle 80% of its filled states, over all its element's atoms, and its marks are the means around their 10% and 90% points. Its count includes its share of the bonds, so a formally empty shell has one too.", "What a shell has below the lowest energy that is counted, as in the 2s bands of N, O and F, is left out, so its count can be short.", "Energies are from the Fermi level, and states are counted down to −12 eV, or −17 for K 3p and Hg 5d. A shell may have gaps between its marks, so its centre is a mean and needn't be a level. Weight in a distant band can pull a mark far out, and the centre too.", "Densities of states are of both spins, and are converged to about 5%, except beside narrow peaks and in dips. Those at the Fermi level are averaged over about 0.1 eV, so beside a steep edge they take in its tail.", "The empty d shell of K isn't projected on, though those of Ca, Sr and Ba are. So the other atoms' figures take in part of that weight, and can read up to about a fifth higher than they would beside one of those three.", "The rest of the states lies in shells that aren't named, such as most elements' outer s, or in no orbital, as between the atoms. Most metals' empty p shells aren't projected on, so their neighbours' counts and shares take in part of that weight.", "These states are calculated without spin–orbit coupling, which would split Hg 5d.", "The remaining notes are on the crystal's structure and ground state.", "Without a U, r²SCAN can turn an insulating oxide or halide with moments into a metal.", "r²SCAN can give a metal moments that are too large, or that the real one lacks, and can choose the wrong order."], "caution": "The crystal's structure or ground state is in some doubt; see the notes after the results.", "structure": {"cell": {"a": 6.004, "c": 7.485}, "sites": [["K", "1a", 0, 0, 0], ["K", "2d", "1/3", "2/3", 0.3543], ["Li", "1b", 0, 0, 0.5], ["Hg", "2d", "1/3", "2/3", 0.8144], ["F", "3e", 0.5, 0, 0], ["F", "6i", 0.1575, 0.8425, 0.6571]], "relaxed_in": "r²SCAN", "starting_structure": "a calculated one from the Alexandria database"}, "values": {"filled_shells": {"K 3p": {"electrons_per_atom": 6.0, "centre_eV": -11.4, "lower_mark_eV": -11.5, "upper_mark_eV": -11.3}, "Hg 5d": {"electrons_per_atom": 9.7, "centre_eV": -4.87, "lower_mark_eV": -6.4, "upper_mark_eV": -1.5}, "F 2p": {"electrons_per_atom": 5.7, "centre_eV": -2.62, "lower_mark_eV": -5.1, "upper_mark_eV": -1.3}}, "states_at_the_fermi_level_per_eV_per_atom": 0.15, "mean_states_per_eV_per_atom_in_ranges_from_the_fermi_level": {"−1.5 to 0 eV": 0.34, "−0.3 to 0 eV": 0.17, "0 to 0.3 eV": 0.22, "0 to 1.5 eV": 0.044}, "shares_at_the_fermi_level_percent": {"F 2p": 64, "Hg 5d": 34, "the rest": 1}, "states_at_the_fermi_level_per_eV_per_atom_of_its_element": {"Hg 5d": 0.38, "F 2p": 0.16}}, "ground_state": {"method": "r²SCAN", "program": "our DFT code", "energy_above_hull_meV_per_atom": 29, "magnetic_order": "ferromagnetic", "kind_of_order_is_decided_in_this_method": false}, "notes_on_the_results": {"notes": ["Within 1.5 eV of the Fermi level the density of states, per eV and atom and averaged over about 0.1 eV, is highest (1.40) at the lower end of that range. Within 1.5 eV of the Fermi level it is lowest (0.000) at the upper end of that range.", "The remaining notes are on the crystal's structure and ground state.", "The magnetic order is undecided, since the lowest states are too close to rank with confidence.", "The Hg ions lie on a symmetry axis and, by a rough count from the net moment, may have their d level partly filled, and no run started from a Jahn–Teller distortion that alternates from ion to ion. So r²SCAN could have missed a gap that needs such a distortion, or an order of the orbitals or charges.", "The ground state's Fermi level lies about 0.3 eV below a gap of about 2.6 eV, with 1 hole between them for every 15 atoms."]}, "run_times": {"this_property": ["Our DFT code, r²SCAN single point with density of states (15 atoms, 245 k-points, 1,521-point k-mesh for the density of states, spin-polarised): 69 s on 16 vCPUs (Intel Xeon)."]}}